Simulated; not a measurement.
{"formula": "BaYAuTe2S", "space_group": "Cmcm", "property": "electronic permittivity and Born charges", "method": {"name": "HSE06 perturbation theory, with the ions held, on the structure from r²SCAN+rVV10", "program": "dft", "known_error": "In our tests of HSE06 on 19 crystals without moments, the electronic permittivity was typically 2% from the measured one, and at worst 35% too low."}, "notes": ["The indices and the reflectance, at normal incidence, hold well below the gap and above the vibrations, and the polarisability is by Clausius and Mossotti's relation. A single permittivity is a mean over directions, and the single index and the reflectance follow from the mean electronic permittivity. The principal indices are listed lowest first, and the birefringence is their spread.", "Tensors have x along a and y in the plane of a and b, and a Born tensor is that of the atom at its site's listed position, with a row for each direction of the field.", "The structure's stability wasn't tested in HSE06.", "The values leave out spin–orbit coupling.", "The remaining notes are on the crystal's structure and ground state.", "Without spin–orbit coupling, a narrow gap in r²SCAN+rVV10 of a compound of Sb, Te, Hg or Tl can be too wide as well as too narrow."], "caution": "Some of these results are doubtful; see the notes after them.", "structure": {"cell": {"a": 4.35, "b": 14.744, "c": 10.708}, "sites": [["Ba", "4c", 0, 0.2715, 0.25], ["Y", "4a", 0, 0, 0], ["Au", "4c", 0, 0.5232, 0.25], ["Te", "8f", 0, 0.3561, 0.5544], ["S", "4c", 0, 0.9311, 0.25]], "relaxed_in": "r²SCAN+rVV10", "starting_structure": "a calculated one from the Open Quantum Materials Database"}, "values": {"electronic_permittivity": 7.88, "refractive_index": 2.81, "principal_refractive_indices": [2.765, 2.806, 2.848], "birefringence": 0.083, "reflectance_below_the_gap": 0.225, "electronic_polarisability_Å3_per_formula_unit": 28.5, "electronic_permittivity_tensor": [[8.11, 0, 0], [0, 7.65, 0], [0, 0, 7.87]], "born_charges_e": [{"site": "Ba", "mean": 2.98, "tensor": [[2.47, 0, 0], [0, 3.59, 0], [0, 0, 2.88]]}, {"site": "Y", "mean": 3.72, "tensor": [[4.33, 0, 0], [0, 2.62, 0.74], [0, 0.31, 4.21]]}, {"site": "Au", "mean": 0.79, "tensor": [[1.05, 0, 0], [0, 0.74, 0], [0, 0, 0.57]]}, {"site": "Te", "mean": -2.34, "tensor": [[-2.53, 0, 0], [0, -2.31, 0.18], [0, 0.29, -2.19]]}, {"site": "S", "mean": -2.8, "tensor": [[-2.81, 0, 0], [0, -2.32, 0], [0, 0, -3.27]]}]}, "ground_state": {"method": "r²SCAN+rVV10", "program": "dft", "energy_above_hull_meV_per_atom": 73, "magnetic_order": "none"}, "notes_on_the_results": {"notes": ["Those differ slightly, which adds to the error of any difference between the runs, and can by itself fail a check.", "The field's first k-mesh was too coarse, so HSE06's response is from a finer one.", "Where the gap without exact exchange is narrow or closed, as it is here, HSE06's electronic permittivity can be far off."]}, "run_times": {"this_property": ["HSE06 single point (12 atoms, 24 k-points): 39 s on 16 vCPUs (Intel Xeon).", "HSE06 DFPT permittivity and Born charges with their ground state (12 atoms, 24 k-points): 26 min on 32 vCPUs (Intel Xeon).", "r²SCAN DFPT permittivity and Born charges with their ground state (12 atoms, 24 k-points): 2.1 min on 16 vCPUs (Intel Xeon).", "r²SCAN DFPT permittivity and Born charges with their ground state (12 atoms, 80 k-points, further k-points of its own for the field's response): 2.2 min on 16 vCPUs (Intel Xeon).", "HSE06 DFPT permittivity and Born charges with their ground state (12 atoms, 96 k-points, further k-points of its own for the field's response): 11 min on 32 vCPUs (Intel Xeon).", "Together these used 21 vCPU-hours."]}}